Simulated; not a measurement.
{"formula": "Y5Si2Te", "space_group": "I4/mcm", "property": "magnetic ground state among collinear orders", "method": {"name": "r²SCAN", "program": "dft", "known_error": "On metals with no moment on V to Ni or in an f shell in our tests, it told rightly whether a magnet has a net moment or is an antiferromagnet in 4 of 7, gave moments to 7 of 18 that have no magnetic order, and made weak magnets' moments several times too large. Its competing phases and elements may have used any of our builds. Put on one zero, their energies agreed within 0.13 meV per atom in nine of ten, but about one magnetic run in fifty ended in another state."}, "notes": ["The moments are spins alone, and a site's is that within a sphere whose radius is about 0.4 of its atom's shortest bond.", "A label such as Y1 counts that element's sites, in the structure's order.", "The values with spin–orbit coupling rest on a further run, with no atom moved and the spins started along c. All the others leave it out.", "The polarisation is averaged over about 0.1 eV.", "r²SCAN can give a metal moments that are too large, or that the real one lacks, and can choose the wrong order."], "caution": "Some of these results are doubtful; see the notes after them.", "values": {"magnetic_order": "ferromagnetic", "kind_of_order_is_decided_in_this_method": true, "net_moment_μB_per_formula_unit": 2.83, "magnetisation_T": 0.16, "site_moments_μB": {"Y1": 0.32, "Y2": 0.2, "Si": -0.04}, "spin_polarisation_at_fermi_level_percent": 49, "with_spin_orbit": {"sizes_of_spin_moments_μB": {"Y": {"from": 0.21, "to": 0.32}}, "net_spin_moment_μB_per_formula_unit": 2.95}, "without_it_on_the_same_k_points": {"sizes_of_spin_moments_μB": {"Y": {"from": 0.21, "to": 0.32}}, "net_spin_moment_μB_per_formula_unit": 2.95}, "list_of_orders": [{"order": "parallel spins", "energy_meV_per_magnetic_atom": 0}, {"order": "spins opposed in all of the Y2–Y2 pairs at 3.84 Å (0.2 μB on only 4/5 of the Y)", "energy_meV_per_magnetic_atom": 16.6}, {"order": "spins opposed in none of the Y1–Y1 pairs at 5.47 Å and all at 6.88 Å (0.3 μB on only 1/5 of the Y)", "energy_meV_per_magnetic_atom": 31}]}, "structure": {"cell": {"a": 7.74, "c": 13.758}, "sites": [["Y", "4c", 0, 0, 0], ["Y", "16l", 0.1592, 0.6592, 0.1395], ["Si", "8h", 0.3559, 0.8559, 0], ["Te", "4a", 0, 0, 0.25]], "relaxed_in": "r²SCAN", "starting_structure": "a calculated one from the Alexandria database"}, "ground_state": {"method": "r²SCAN", "program": "dft", "energy_above_hull_meV_per_atom": 67}, "notes_on_the_results": {"notes": ["By their coarse meshes of k-points, the list's energies can be several meV off.", "The pairs that Te bridges at over 140° are Y–Te–Y at 6.26 Å (145°) and 6.88 Å (180°).", "This is the lowest state found from 15 collinear starts. The list's distances and energies, per Y, are from rougher runs with fewer k-points, on the structure relaxed from parallel spins. The list leaves out further states, from +36 up."]}}